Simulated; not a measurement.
{"formula": "BaCrC", "space_group": "P4/nmm", "property": "plasma frequency and Fermi velocity", "method": {"name": "r²SCAN+rVV10", "program": "The DFT code and BoltzTraP2 26.3.1", "known_error": "In our tests on 28 metals, its plasma frequencies missed the measured ones by 13% in the median and were mostly too high, most of all in the magnets Fe and FeSn, at 1.7 and 2.6 times the measured."}, "notes": ["BoltzTraP2 interpolated the bands from 3731 irreducible k-points. The sums over the Fermi surface are at 300 K, without spin–orbit coupling. The plasma frequency is Drude's, unscreened. All electrons are taken to have one mean free path λ, which isn't calculated. Correlations that make electrons heavier are left out.", "These are the figures of the magnetic order that is given, and can change much with that order.", "The remaining notes are on the crystal's structure and ground state.", "r²SCAN puts the magnetic metals Cr, Fe and Co too low in energy beside many of their compounds, so one that has been made can seem unstable, most of all where that element is among its competing phases.", "r²SCAN+rVV10 can give a metal moments that are too large, or that the real one lacks, and can choose the wrong order."], "values": {"plasma_frequency_eV": 1.7, "rms_fermi_velocity_1e5_m_per_s": 2.37, "resistivity_times_mean_free_path_1e-16_ohm_m2": 46.1, "lowest_plasma_frequency_eV": 0.7, "highest_plasma_frequency_eV": 2.03, "resistivity_times_mean_free_path_along_best_axis_1e-16_ohm_m2": 33.6, "resistivity_times_mean_free_path_along_worst_axis_1e-16_ohm_m2": 180}, "structure": {"origin_choice": 2, "cell": {"a": 3.739, "c": 9.508}, "sites": [["Ba", "2c", 0.25, 0.25, 0.2908], ["Cr", "2a", 0.75, 0.25, 0], ["C", "2c", 0.25, 0.25, 0.9188]], "relaxed_in": "r²SCAN+rVV10", "starting_structure": "a guess, made by putting other elements into a known structure and scaling its cell"}, "ground_state": {"method": "r²SCAN+rVV10", "program": "dft", "energy_above_hull_meV_per_atom": 111, "magnetic_order": "antiferromagnetic"}, "notes_on_the_results": {"notes": ["The plasma frequency is 2.03 eV in the ab plane and 0.70 along c, with a root mean square of 1.70. On their own k-mesh, these sums have 0.44 states per eV and atom at the Fermi level.", "The resistivity times λ is 33.6 × 10⁻¹⁶ Ω m² in the ab plane and 180 along c, with a harmonic mean of 46.1."]}, "run_times": {"this_property": ["r²SCAN+rVV10 single point with band energies, 16 runs (12 atoms, 507 k-points, spin-polarised): from 17 s (bands at 45 k-points) to 66 s (bands at 746 k-points) on 16 vCPUs (AMD EPYC), summing to 11 min.", "BoltzTraP2, band interpolation and Boltzmann transport, 5 runs (12 atoms, 18 bands): from 4 s (220 irreducible k-points) to 17 s (1,368 irreducible k-points) on 4 vCPUs, summing to 38 s.", "BoltzTraP2, band interpolation and Boltzmann transport (12 atoms, 18 bands, 3,731 irreducible k-points): 85 s on 32 vCPUs (AMD EPYC).", "Together these used 3.8 vCPU-hours."]}}